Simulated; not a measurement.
{"formula": "LuOI", "space_group": "P4/nmm", "property": "phonon spectrum", "method": {"name": "harmonic phonons by finite displacements in r²SCAN+rVV10", "program": "The DFT code for the forces and phonopy 4.13 for the interpolation, with our own scripts for the force constants and sums", "known_error": "In our tests of r²SCAN on insulators without moments, the highest optical frequency at Γ, without any longitudinal shift, was typically 1.3% from the measured one (91 crystals) and the entropy at 298 K 1.2% (62), with nine in ten within about 6 and 4%, but one soft polar mode was 30% too low."}, "notes": ["The force constants are from frozen waves at 12 distinct wavevectors, on a superlattice that is at least 15 Å across.", "The LO–TO splitting is from Born charges and ε∞ found by perturbation theory with r²SCAN.", "The optical frequencies at Γ are without the shift of the longitudinal modes.", "The sums over the modes are given whether or not the crystal survives to each temperature, and leave out anharmonicity and thermal expansion.", "An instability between the calculated wavevectors could be missed, as could a weak one to a uniform strain.", "The Debye temperature is that of a Debye spectrum with the same mean frequency, and can lie far from the usual one, which rests on the sound waves.", "The dispersion's lines are in the reciprocal axes of the conventional cell, and run from Γ up to the wave that doubles the primitive cell. A point with * is interpolated, which is least sure for the lowest branches, and can make a real mode imaginary. At ζ = 0 the longitudinal modes have their shift for that direction.", "The values leave out spin–orbit coupling.", "The remaining notes are on the crystal's structure and ground state.", "The gap in r²SCAN+rVV10 is typically 20 to 30% too narrow, by our tests.", "With spin–orbit coupling a gap in r²SCAN+rVV10 is usually too narrow, so it needn't be nearer the real one than the gap without."], "values": {"has_imaginary_modes": false, "highest_frequency_cm-1": 616, "optical_frequencies_at_gamma_cm-1": [53, 53, 56, 56, 100, 116, 116, 116, 177, 377, 377, 388, 511, 549, 549], "highest_longitudinal_frequency_at_gamma_cm-1": 567, "frequencies_at_zone_boundary_cm-1": {"Z": [16, 16, 26, 45, 45, 60, 60, 91, 116, 116, 128, 177, 377, 377, 388, 549, 549, 567], "X": [24, 24, 85, 85, 92, 92, 99, 99, 109, 109, 180, 180, 403, 403, 478, 478, 538, 538], "R": [24, 24, 84, 84, 90, 90, 99, 99, 111, 111, 180, 180, 401, 401, 477, 477, 539, 539], "M": [88, 88, 94, 94, 103, 103, 107, 107, 120, 120, 190, 190, 354, 354, 361, 361, 616, 616], "A": [88, 88, 98, 98, 99, 99, 108, 108, 121, 121, 190, 190, 354, 354, 361, 361, 616, 616]}, "dispersion_cm-1": {"(ζ, 0, 0)": {"ζ = 0": [0, 0, 0, 53, 53, 56, 81, 100, 116, 116, 116, 177, 377, 388, 482, 511, 549, 549], "ζ = 1/8*": [16, 23, 46, 50, 58, 67, 82, 105, 108, 115, 132, 172, 386, 386, 491, 492, 544, 553], "ζ = 1/4": [29, 39, 43, 71, 79, 86, 89, 101, 112, 113, 155, 167, 385, 410, 458, 508, 530, 555], "ζ = 3/8*": [25, 32, 64, 84, 87, 93, 103, 105, 107, 108, 174, 174, 389, 426, 443, 507, 523, 550], "ζ = 1/2": [24, 24, 85, 85, 92, 92, 99, 99, 109, 109, 180, 180, 403, 403, 478, 478, 538, 538]}, "(ζ, ζ, 0)": {"ζ = 0": [0, 0, 0, 53, 53, 56, 81, 100, 116, 116, 116, 177, 377, 388, 482, 511, 549, 549], "ζ = 1/8*": [23, 40, 55, 62, 65, 65, 84, 103, 110, 129, 130, 170, 371, 387, 479, 512, 529, 564], "ζ = 1/4": [55, 73, 79, 82, 85, 86, 89, 95, 117, 133, 156, 175, 355, 386, 425, 473, 563, 587], "ζ = 3/8*": [83, 88, 90, 90, 98, 99, 100, 101, 117, 126, 181, 186, 349, 374, 380, 396, 602, 608], "ζ = 1/2": [88, 88, 94, 94, 103, 103, 107, 107, 120, 120, 190, 190, 354, 354, 361, 361, 616, 616]}, "(0, 0, ζ)": {"ζ = 0": [0, 0, 0, 53, 53, 56, 56, 100, 116, 116, 125, 177, 377, 377, 388, 549, 549, 567], "ζ = 1/8*": [6, 6, 9, 51, 51, 57, 57, 98, 116, 116, 126, 177, 377, 377, 388, 549, 549, 567], "ζ = 1/4*": [11, 11, 18, 48, 48, 59, 59, 96, 116, 116, 127, 177, 377, 377, 388, 549, 549, 567], "ζ = 3/8*": [14, 14, 24, 46, 46, 60, 60, 93, 116, 116, 128, 177, 377, 377, 388, 549, 549, 567], "ζ = 1/2": [16, 16, 26, 45, 45, 60, 60, 91, 116, 116, 128, 177, 377, 377, 388, 549, 549, 567]}}, "density_of_states": {"bin_width_cm-1": 40, "percent_of_modes": [4, 14, 35, 5, 9, 0, 0, 0, 1, 10, 5, 3, 3, 5, 5, 2]}, "mean_frequency_cm-1": 222, "mean_frequency_by_element_cm-1": {"Lu": 127, "O": 457, "I": 82}, "debye_temperature_of_the_mean_frequency_K": 426, "widest_gap_cm-1": 159, "branch_groups": [{"branches": 12, "range_cm-1": [0, 190], "kinetic_energy_percent": {"I": 50, "Lu": 49}}, {"branches": 6, "range_cm-1": [349, 616], "kinetic_energy_percent": {"O": 98}}], "zero_point_energy_meV_per_atom": 41.3, "vibrational_free_energy_meV_per_atom": {"50 K": 40, "100 K": 35, "200 K": 15, "298 K": -16, "600 K": -149, "1000 K": -383}, "vibrational_entropy_J_per_K_mol_atoms": {"50 K": 5.5, "100 K": 13.7, "200 K": 25.4, "298 K": 33.7, "600 K": 49.8, "1000 K": 62.3}, "isochoric_heat_capacity_J_per_K_mol_atoms": {"50 K": 9.0, "100 K": 14.4, "200 K": 19.4, "298 K": 21.8, "600 K": 24.0, "1000 K": 24.6}, "isochoric_specific_heat_at_298_K_J_per_g_K": 0.206, "mean_on_site_force_constant_N_per_m": {"Lu": 211, "O": 206, "I": 56}, "rms_displacement_along_one_axis_at_298_K_Å": {"Lu": 0.081, "O": 0.084, "I": 0.12}, "rms_displacement_along_one_axis_at_0_K_Å": {"Lu": 0.031, "O": 0.052, "I": 0.043}, "rms_displacement_by_axis_at_298_K_Å": {"Lu": {"c": 0.095, "perpendicular to c": 0.072}, "O": {"c": 0.103, "perpendicular to c": 0.073}, "I": {"c": 0.105, "perpendicular to c": 0.127}}}, "structure": {"origin_choice": 2, "cell": {"a": 3.842, "c": 9.159}, "sites": [["Lu", "2c", 0.25, 0.25, 0.116], ["O", "2a", 0.75, 0.25, 0], ["I", "2c", 0.25, 0.25, 0.6788]], "relaxed_in": "r²SCAN+rVV10", "starting_structure": "a measured one from the Crystallography Open Database"}, "ground_state": {"method": "r²SCAN+rVV10", "program": "dft", "energy_above_hull_meV_per_atom": 0, "magnetic_order": "none"}, "notes_on_the_results": {"notes": ["The zone's boundary is listed only where a wave doubles the cell. The softest mode there has 65% of its kinetic energy on Lu and 29% on I, and moves the atoms mostly perpendicular to c."]}, "run_times": {"this_property": ["r²SCAN+rVV10 single point, 7 runs (6 atoms, 128 k-points): 8 to 18 s each on 4 vCPUs (AMD EPYC), summing to 1.8 min.", "r²SCAN+rVV10 single point, 31 runs: from 8 s (12 atoms, 64 k-points) to 27 s (24 atoms, 32 k-points) on 16 vCPUs (AMD EPYC), summing to 8.9 min.", "r²SCAN DFPT permittivity and Born charges with their ground state (6 atoms, 72 k-points, further k-points of its own for the field's response): 30 s on 4 vCPUs (AMD EPYC).", "phonopy, phonon spectrum and thermal properties from given force constants (6 atoms): 2 s on 4 vCPUs (Intel Xeon).", "phonopy, phonon density of states from given force constants (6 atoms): 1 s on 4 vCPUs (Intel Xeon).", "phonopy, phonon dispersion from given force constants (6 atoms): 2 s on 4 vCPUs (Intel Xeon).", "Together these used 2.5 vCPU-hours."]}}